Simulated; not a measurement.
{"formula": "NiCO3", "space_group": "R-3c", "property": "relaxed structure and ground state", "method": {"name": "PBE+D3", "program": "dft", "in_general": "The crystal is relaxed with density functional theory in a plane-wave PAW code, using PBE+D3, with spin. That is PBE, a GGA functional, with the D3(BJ) correction for dispersion forces. DFT starts from a learned potential's guess (PET-MAD or PET-OMat) where that lies near the starting structure, and from the starting structure too where the guess goes far. A few collinear magnetic orders are tried wherever a moment survives, and the relaxation keeps the starting symmetry unless such an order lowers it. All this is at 0 K, for perfectly ordered crystals, without zero-point energy, spin–orbit coupling or a Hubbard U."}, "caution": "Some of these results are doubtful; see the notes after them.", "values": {"volume_Å3_per_atom": 9.03, "density_g_per_cm3": 4.36, "formation_energy_eV_per_atom": -1.137, "band_gap_eV": 1.67, "least_direct_gap_eV": 1.71, "magnetic_order": "antiferromagnetic", "net_spin_moment_μB_per_formula_unit": 0.0, "largest_atomic_spin_moment_μB": 1.54}, "structure": {"cell": {"a": 4.616, "c": 14.689}, "sites": [["Ni", "6b", 0, 0, 0], ["C", "6a", 0, 0, 0.25], ["O", "18e", 0.2798, 0, 0.25]], "relaxed_in": "PBE+D3", "starting_structure": "a measured one from the Crystallography Open Database", "before_relaxation": {"space_group": "R-3c", "cell": {"a": 4.612, "c": 14.735}, "sites": [["Ni", "6b", 0, 0, 0], ["C", "6a", 0, 0, 0.25], ["O", "18e", 0.2799, 0, 0.25]]}}, "measured": ["Measured at an unlisted temperature: a = 4.612 Å and c = 14.735 Å (Pertlik, Acta Crystallographica C, 1986; COD 9007712). The relaxed volume is 0.1% smaller. In the measured cell, the relaxed fractional coordinates put every atom within 0.01 Å of its measured place."], "notes_on_the_results": {"notes": ["Relaxed NiCO₃: space group R-3c, 10 atoms in the primitive cell, 9.03 Å³ per atom, 4.36 g/cm³", "Neighbours: Ni has 6 O at 2.08 Å [NiO₆ octahedron]. C has 3 O at 1.29 Å. O has 1 C at 1.29 Å and 2 Ni at 2.08 Å. The shortest Ni–Ni distance is 3.62 Å.", "Formation energy: −1.137 eV per atom, from ferromagnetic fcc Ni (space group Fm-3m), graphite (space group P6_3/mmc) and O₂ molecules.", "D3's coefficients for Ni aren't steady in this crystal. As its lengths go from 85% to 102%, their change moves D3's energy by 23 meV per atom, by the program s-dftd3. In our tests of HSE06+D3, crystals in which it moved by over 8 meV per atom typically came out 2% larger in volume than in r²SCAN+rVV10, and others 3% smaller. So this cell and its energy may be false.", "Magnetism: antiferromagnetic, with no net moment. Spins are opposed in all of the Ni–Ni pairs at 3.62 Å and in none at 4.62 Å. The spins form alternating (001) layers, 2.4 Å apart. The moments within atomic spheres, whose radii are about 0.4 of each atom's shortest bond and so grow with it, are Ni ±1.54 μB.", "This is the lowest state found from seven collinear starts. On the structure relaxed from parallel spins, rougher runs with fewer k-points give the states these energies in meV per Ni, by the share of Ni–Ni pairs that are opposed: this order (all at 3.62 Å and none at 4.62 Å), −31; 2/3 at 3.62 Å and 2/3 at 4.62 Å, −18.1; half at 3.62 Å and none at 4.62 Å, −15.9; half at 3.62 Å and 2/3 at 4.62 Å, −12.1; parallel, 0. With the full k-points, and relaxed only where that promised a gain, this state lies 31 meV per Ni below parallel spins. This order promised next to none, so its structure is the one to which the parallel start relaxed. The list leaves out further states, from −5.3 up.", "Band gap (PBE+D3): 1.67 eV, indirect, from a point near k = (0.23, 0.14, 0.97) to a point near k = (0.07, 0.33, 0.33). The least direct gap is 1.71 eV, at a point near k = (0.26, 0.16, 0.74). Here k is in the reciprocal axes of the conventional cell."], "on_the_method": {"caveats": ["D3's coefficients for Ni aren't steady in this crystal. As its lengths go from 85% to 102%, their change moves D3's energy by 23 meV per atom, by the program s-dftd3. In our tests of HSE06+D3, crystals in which it moved by over 8 meV per atom typically came out 2% larger in volume than in r²SCAN+rVV10, and others 3% smaller. So this cell and its energy may be false.", "D3's coefficients change steeply with this crystal's size, which may have given it a false cell, energy, modulus or magnetic order."]}}, "run_times": {"this_calculation": ["PBE+D3 single point, 12 runs: from 1 s (10 atoms, 108 k-points, light settings) to 9 s (10 atoms, 448 k-points, spin-polarised) on 4 vCPUs (AMD EPYC), summing to 47 s.", "PBE+D3 relaxation (10 atoms, 100 k-points, spin-polarised, 5 steps): 10 s on 4 vCPUs (AMD EPYC).", "PBE+D3 single point with band energies, 2 runs (10 atoms, 448 k-points, spin-polarised): 5 s (bands at 114 k-points) and 6 s (bands at 141 k-points) on 16 vCPUs (AMD EPYC).", "PBE+D3 single point with band energies (10 atoms, 448 k-points, bands at 97 k-points, spin-polarised): 18 s on 4 vCPUs (AMD EPYC).", "s-dftd3, D3 dispersion energies at several volumes (10 atoms): 1 s on 4 vCPUs (AMD EPYC).", "Together these used 8.0 vCPU-minutes."]}}